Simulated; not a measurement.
{"formula": "CaZnSi2O6", "space_group": "C2/c", "property": "spin–orbit splittings at the band edges", "method": {"name": "r²SCAN with spin–orbit coupling", "program": "dft", "known_error": "In our tests on 11 semiconductors with no atom heavier than tellurium, r²SCAN's split-off energies were typically 5% under the measured ones (in Carrier and Wei, arXiv:cond-mat/0403409), while its gaps are usually too narrow, and its spin splittings have had only one test against measurement (Sakano et al., arXiv:1205.3005)."}, "notes": ["The bands, and so the gap, were made self-consistent with spin–orbit coupling, with no atom moved.", "The crystal has an inversion, which with time reversal keeps every level twofold, so no band's spins are split.", "Coordinates of k are in the reciprocal axes of the conventional cell.", "The remaining notes are on the crystal's structure and ground state.", "The gap in r²SCAN is typically 20 to 30% too narrow, by our tests."], "values": {"r²SCAN_gap_without_the_coupling_eV": 4.98, "r²SCAN_gap_with_the_coupling_eV": 4.98, "valence_top_at": "near k = (0, 0.6, 0)", "conduction_bottom_at": "Γ", "valence_spin_splitting_meV": 0, "valence_spin_splitting_coefficient_α_eV_Å": 0, "conduction_spin_splitting_meV": 0, "conduction_spin_splitting_coefficient_α_eV_Å": 0}, "structure": {"cell": {"a": 9.815, "b": 8.949, "c": 5.257, "beta": 105.94}, "sites": [["Ca", "4e", 0, 0.201, 0.25], ["Zn", "4e", 0, 0.5943, 0.25], ["Si", "8f", 0.2135, 0.0927, 0.7698], ["O", "8f", 0.1164, 0.4111, 0.1441], ["O", "8f", 0.1396, 0.2492, 0.6777], ["O", "8f", 0.1499, 0.0185, 0.0048]], "relaxed_in": "r²SCAN", "starting_structure": "a measured one from the Crystallography Open Database"}, "ground_state": {"method": "r²SCAN", "program": "dft", "energy_above_hull_meV_per_atom": 10, "magnetic_order": "none"}, "notes_on_the_results": {"notes": ["Without the coupling, neither edge is a threefold level that lies clear of the other bands, so no split-off energy is given."]}, "run_times": {"this_property": ["r²SCAN+SOC single point with band energies (20 atoms, 45 k-points, with a search for the band edges): 2.6 min on 16 vCPUs (AMD EPYC)."]}}